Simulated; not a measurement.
{"material": "amorphous Ti₃₉Zr₃₂W₂₉", "nominal_atomic_percent": {"Ti": 39.0, "W": 29.0, "Zr": 32.0}, "how_its_cells_were_made": "The learned potential PET-MAD-S 1.6 cooled 6 melts of about 100 atoms (starting temperature 2100 to 2500 K) at 17 to 50 K/ps, with its pressure corrected to DFT's, to 45% of their starting temperature, and then to 300 K in a few ps. VASP, in r²SCAN at one k-point, without spin, then relaxed each glass's atoms and volume at 0 K. So fast a quench leaves more disorder than a real glass has, and the composition may really crystallise or unmix.", "cell": "Number 6 of 6. One cell's values scatter about the glass's.", "atoms_in_the_cell": {"Ti": 39, "W": 29, "Zr": 32}, "structure": {"method": "A learned potential's quench, relaxed in r²SCAN by VASP.", "cubic_cell_side_angstrom": 12.352, "positions_angstrom": {"Ti": [[9.45, 1.02, 2.75], [0.19, 11.19, 11.18], [8.63, 8.62, 5.95], [10.84, 6.13, 4.12], [5.52, 5.27, 9.28], [2.03, 1.74, 5.14], [5.62, 10.17, 9.75], [11.7, 5.43, 6.53], [1.46, 6.8, 5.18], [1.3, 2.57, 10.4], [10.3, 10.68, 6.68], [1.78, 0.25, 9.05], [10.86, 9.08, 0.36], [11.19, 9.21, 9.54], [3.62, 5.12, 4.18], [4.94, 4.03, 6.64], [5.99, 6.4, 5.01], [8.4, 10.99, 4.76], [5.51, 8.47, 12.07], [0.83, 4.99, 3.05], [8.9, 2.26, 10.4], [9.4, 8.3, 3.2], [3.81, 1.15, 7.22], [10.93, 3.93, 1.95], [7.09, 5.92, 0.16], [2.91, 5.2, 1.34], [2.56, 2.73, 2.53], [5.04, 6.95, 2.08], [1.82, 9.55, 4.08], [1.39, 9.86, 8.81], [11.9, 4.4, 9.0], [9.95, 6.34, 0.91], [6.66, 12.03, 2.76], [11.16, 4.19, 11.52], [3.7, 3.39, 9.21], [8.71, 6.04, 5.63], [5.4, 4.11, 1.93], [6.89, 7.56, 9.7], [0.11, 3.42, 4.88]], "W": [[0.96, 8.43, 11.03], [7.06, 4.02, 5.11], [4.63, 5.62, 11.74], [3.46, 3.15, 12.0], [7.09, 5.78, 7.49], [0.9, 3.54, 0.61], [5.65, 11.56, 12.23], [7.25, 2.49, 2.67], [7.16, 0.11, 10.05], [1.06, 9.68, 1.24], [11.26, 6.69, 10.72], [11.41, 1.59, 9.84], [2.99, 7.72, 0.15], [0.38, 6.55, 0.67], [11.39, 11.8, 1.28], [9.01, 8.03, 11.06], [7.79, 8.23, 1.22], [8.68, 3.59, 0.66], [7.61, 10.15, 11.7], [11.15, 1.7, 0.09], [2.34, 7.37, 2.68], [12.3, 1.78, 2.67], [8.88, 10.69, 1.84], [11.65, 11.73, 8.51], [12.1, 7.91, 2.8], [2.67, 8.81, 6.65], [3.87, 6.41, 6.89], [4.07, 8.08, 4.53], [3.71, 10.84, 8.04]], "Zr": [[1.79, 0.65, 0.32], [1.29, 11.41, 6.31], [7.88, 5.59, 2.82], [9.16, 0.68, 7.96], [8.14, 0.71, 0.42], [4.89, 1.96, 4.48], [1.81, 12.09, 3.13], [11.72, 8.46, 6.02], [6.37, 11.7, 7.2], [11.29, 10.44, 3.63], [8.38, 9.93, 8.69], [4.66, 1.13, 1.52], [9.86, 11.58, 10.91], [1.88, 5.44, 10.77], [9.44, 3.68, 7.47], [4.33, 11.14, 4.99], [9.78, 6.97, 8.21], [0.91, 7.0, 8.27], [4.37, 0.76, 10.14], [5.74, 8.63, 7.01], [6.6, 9.08, 3.74], [11.13, 0.67, 5.08], [9.72, 3.39, 4.39], [2.09, 4.27, 6.87], [3.69, 7.9, 9.54], [6.26, 2.91, 11.56], [4.04, 9.94, 2.0], [7.72, 1.37, 5.38], [6.65, 2.52, 8.31], [0.07, 2.05, 7.34], [8.55, 5.05, 10.27], [3.08, 10.45, 11.31]]}}, "density": {"method": "The volume that VASP's r²SCAN gave after the learned potential's quench.", "known_error": "Against 31 measured amorphous metals it was 3% high on average, and its root-mean-square error in a change was 9%.", "g_per_cm3": 8.92}, "resistivity": {"method": "Calculated by the Kubo–Greenwood formula, in r²SCAN without spin, by our plane-wave PAW DFT code, at 500 eV on a shifted 3×3×3 mesh. The formula's delta function is broadened to a half-width of 0.1 eV at 1/e of its height. The conductivity is averaged over the axes. The structure is VASP's relaxed one, with no thermal motion, so the temperature enters only by the Fermi function. Spin–orbit coupling, localisation beyond the cell, and a real sample's impurities, voids and surfaces are left out.", "known_error": "It narrowly missed our bar on 93 measured amorphous metals with under 40% of Mn, Fe and Co. It was about 10% low on average, and the root-mean-square error of the logarithm was 26% (32% among films), against 53% for one constant. By a split made afterwards, the 71 that are based on transition metals give 21% against 28%, with 83% of clearly different pairs in the right order, where our bar is 85%. All ten that measure over 300 µΩ cm came out at 0.4 to 0.7 of that. Only one of the 93 held nitrogen, and none was a boride or phosphide of an early transition metal.", "at_300_k_microohm_cm": 155.0, "at_other_broadenings_microohm_cm": {"0.05 eV": 159.0, "0.2 eV": 151.0, "0.4 eV": 143.0}, "notes_on_the_results": {"cautions": ["Among the checked alloys that were calculated at 100 to 200 µΩ cm, one constant did as well as this method (22%), so a small difference from another such alloy may not be real."]}}, "density_of_states": {"method": "Our sums over the same levels, in r²SCAN without spin, by our plane-wave PAW DFT code, each broadened by exp(−x²/s²) with s = 0.15 eV, and counting both spins.", "known_error": "It wasn't checked against measurements. A measured Sommerfeld coefficient is larger than the bare one, by the electrons' coupling to vibrations and spins.", "at_the_fermi_level_per_ev_and_atom": 1.1}, "run_times": ["r²SCAN ground state and Kubo–Greenwood sums in our DFT code (100 atoms): 358 s on 16 vCPUs (AMD EPYC)."]}